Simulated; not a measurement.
{"formula": "Eu2Os3B5", "space_group": "C2", "property": "relaxed structure and formation energy", "method": {"name": "r²SCAN", "program": "dft", "known_error": "On alloys and other crystals with few anions or none in our tests, it missed measured formation enthalpies by 0.05 eV per atom and volumes by 1.5% on average. Its competing phases and elements may have used one too. Put on one zero, their energies agreed within 0.13 meV per atom in nine of ten, but about one magnetic run in fifty ended in another state."}, "notes": ["A learned potential took the relaxation's first steps, and DFT finished it. No distortion of lower symmetry was looked for, except any that an order of spins or orbitals brings, so the crystal may be unstable against one.", "The values with spin–orbit coupling rest on a further run, with no atom moved and the spins started along c. All the others leave it out.", "The hull is built from a list of measured and predicted phases of these elements, in the same method. Most of those were relaxed by a learned potential and then loosely by DFT, which in a few left the potential's cell as it was.", "In our tests the cohesive energies of 22 transition metals missed by 0.4 eV per atom on average, and a compound carries its elements' errors in proportion.", "The states at the Fermi level are averaged over about 0.1 eV.", "A label such as Os1 counts that element's sites, in the structure's order.", "Our list of phases has no other structure of this formula, so none was compared.", "r²SCAN puts Eu's filled 4f levels too high, which narrows the gap of a compound of divalent Eu or closes it, and its volume can be 5% too small. It also binds trivalent Eu too weakly, by about 0.6 eV for each Eu atom beyond its usual error, in our test against measurement.", "r²SCAN can choose the wrong magnetic order in a metal."], "structure": {"cell": {"a": 10.685, "b": 4.059, "c": 8.054, "beta": 125.23}, "sites": [["Eu", "4c", 0.165, 0, 0.7648], ["Os", "2a", 0, 0.2157, 0], ["Os", "4c", 0.1326, 0.4848, 0.4042], ["B", "2b", 0, 0.4946, 0.5], ["B", "4c", 0.0259, 0.7223, 0.12], ["B", "4c", 0.1456, 0.0011, 0.3129]], "relaxed_in": "r²SCAN", "before_relaxation": {"source": "a measured one from the Crystallography Open Database", "space_group": "C2", "cell": {"a": 10.703, "b": 4.071, "c": 8.001, "beta": 124.66}, "sites": [["Eu", "4c", 0.1645, 0, 0.7679], ["Os", "2a", 0, 0.2172, 0], ["Os", "4c", 0.1342, 0.4834, 0.4043], ["B", "2b", 0, 0.4842, 0.5], ["B", "4c", 0.028, 0.7152, 0.121], ["B", "4c", 0.145, 0.0042, 0.313]]}}, "values": {"formation_energy_eV_per_atom": -0.469, "energy_above_hull_meV_per_atom": 0, "cohesive_energy_eV_per_atom": 6.44, "band_gap_eV": 0.0, "states_at_fermi_level_per_eV_per_atom": 0.57, "unenhanced_sommerfeld_coefficient_mJ_per_K2_per_mol_of_atoms": 1.35, "density_g_per_cm3": 10.81, "volume_Å3_per_atom": 14.26, "magnetic_order": "antiferromagnetic", "kind_of_order_is_decided_in_this_method": true, "net_moment_μB_per_formula_unit": 0.0, "formation_energy_with_spin_orbit_eV_per_atom": -0.466, "band_gap_with_spin_orbit_eV": 0.0, "states_at_fermi_level_with_spin_orbit_per_eV_per_atom": 0.7, "dimensions_of_bonding": 3, "is_polar": true, "nearest_neighbours_Å": {"B–B": 1.67, "Os–B": 1.97, "Eu–B": 2.71}, "neighbours": {"Eu": "9 B at 2.71 to 3.52 Å, 7 Os at 3.15 to 3.43 Å and 3 Eu (1 at 3.64 and 2 at 3.72 Å) [2 more B at 3.98 to 4.07 Å]", "Os1": "6 B (2 at 2.17, 2 at 2.22 and 2 at 2.24 Å), 2 Os at 2.91 Å and 4 Eu (2 at 3.15 and 2 at 3.36 Å)", "Os2": "5 B at 1.97 to 2.25 Å, 3 Os (2 at 2.89 and 1 at 2.91 Å) and 5 Eu at 3.15 to 3.43 Å", "B1": "2 Os at 1.97 Å (178° apart) and 4 Eu (2 at 2.71 and 2 at 2.74 Å)", "B2": "2 B at 1.67 and 1.74 Å (128° apart), 3 Os (1 at 2.11, 1 at 2.17 and 1 at 2.22 Å) and 3 Eu (1 at 2.91, 1 at 3.01 and 1 at 3.34 Å)", "B3": "1 B at 1.74 Å, 4 Os at 2.13 to 2.25 Å and 3 Eu (1 at 3.00, 1 at 3.17 and 1 at 3.18 Å)"}, "lowest_mixture_of_other_formulas": [{"formula": "EuOs2B2", "space_group": "Fddd", "share_of_atoms": 0.75, "formation_energy_eV_per_atom": -0.367, "structure_is_by_analogy": true}, {"formula": "EuB4", "space_group": "P4/mbm", "share_of_atoms": 0.25, "formation_energy_eV_per_atom": -0.528, "structure_is_by_analogy": true}], "energy_above_that_mixture_meV_per_atom": -62}, "measured": ["Measured at an unlisted temperature: a = 10.703 Å, b = 4.071 Å, c = 8.001 Å and β = 124.66° (Schweitzer and Jung, Zeitschrift für anorganische und allgemeine Chemie, 1986; COD 1511542). The relaxed volume is 0.5% smaller. In the measured cell, the relaxed fractional coordinates put every atom within 0.04 Å of its measured place.", "Measured: volume 14.34 Å³/atom (diffraction)."], "notes_on_the_results": {"notes": ["The formation energy is relative to distorted bcc Eu (antiferromagnetic in r²SCAN), hcp Os and α-rhombohedral B.", "The relaxed crystal is itself among the listed phases, one from the Materials Project, and the Materials Project or the COD lists a sample in its space group."]}, "run_times": {"relaxation_and_ground_state": ["r²SCAN single point (10 atoms, 72 k-points, spin-polarised): 20 s on 4 vCPUs (AMD EPYC).", "r²SCAN single point, 15 runs (spin-polarised): from 14 s (10 atoms, 320 k-points, light settings) to 2.4 min (40 atoms, 120 k-points, light settings) on 16 vCPUs (AMD EPYC), summing to 9.2 min.", "r²SCAN relaxation (10 atoms, 300 k-points, spin-polarised, 6 steps): 31 s on 16 vCPUs (AMD EPYC).", "r²SCAN single point with band energies (20 atoms, 288 k-points, bands at 214 k-points, spin-polarised): 1.9 min on 16 vCPUs (AMD EPYC).", "r²SCAN single point with density of states (20 atoms, 98 k-points, 784-point k-mesh for the density of states, spin-polarised): 74 s on 16 vCPUs (AMD EPYC).", "r²SCAN+SOC single point with density of states (20 atoms, 98 k-points, 784-point k-mesh for the density of states): 13 min on 16 vCPUs (AMD EPYC).", "Together these used 7.0 vCPU-hours."]}}